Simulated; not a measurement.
{"formula": "Sr3Cu4Ga4", "space_group": "Immm", "property": "relaxed structure and formation energy", "method": {"name": "r²SCAN", "program": "dft", "known_error": "On alloys and other crystals with few anions or none in our tests, it missed measured formation enthalpies by 0.05 eV per atom and volumes by 1.5% on average. Its competing phases and elements may have used any of our builds. Put on one zero, their energies agreed within 0.13 meV per atom in nine of ten, but about one magnetic run in fifty ended in another state."}, "notes": ["A learned potential took the relaxation's first steps, and DFT finished it. No distortion of lower symmetry was looked for, except any that an order of spins or orbitals brings, so the crystal may be unstable against one.", "The hull is built from a list of measured and predicted phases of these elements, in the same method. Most of those were relaxed by a learned potential and then loosely by DFT, which in a few left the potential's cell as it was.", "In our tests the cohesive energies of 22 transition metals missed by 0.4 eV per atom on average, and a compound carries its elements' errors in proportion.", "The states at the Fermi level are averaged over about 0.1 eV.", "A label such as Sr1 counts that element's sites, in the structure's order.", "The formation energy is relative to fcc Sr (ferromagnetic in r²SCAN, unlike the real metal; the moments lower that metal by about 8 meV per Sr atom), fcc Cu and α-Ga.", "Our list of phases has no other structure of this formula, so none was compared."], "structure": {"cell": {"a": 4.36, "b": 4.382, "c": 24.812}, "sites": [["Sr", "2a", 0, 0, 0], ["Sr", "4j", 0.5, 0, 0.1509], ["Cu", "4i", 0, 0, 0.2484], ["Cu", "4j", 0.5, 0, 0.3986], ["Ga", "4i", 0, 0, 0.4475], ["Ga", "4j", 0.5, 0, 0.2964]], "relaxed_in": "r²SCAN", "before_relaxation": {"source": "a calculated one from the Alexandria database", "space_group": "C2/m", "cell": {"a": 25.434, "b": 4.378, "c": 4.423, "beta": 99.05}, "sites": [["Sr", "2a", 0, 0, 0], ["Sr", "4i", 0.1506, 0, 0.647], ["Cu", "4i", 0.2491, 0, 0.2789], ["Cu", "4i", 0.3993, 0, 0.9078], ["Ga", "4i", 0.2974, 0, 0.8174], ["Ga", "4i", 0.4478, 0, 0.4521]]}}, "values": {"formation_energy_eV_per_atom": -0.311, "energy_above_hull_meV_per_atom": 55, "cohesive_energy_eV_per_atom": 3.25, "band_gap_eV": 0.0, "states_at_fermi_level_per_eV_per_atom": 0.52, "unenhanced_sommerfeld_coefficient_mJ_per_K2_per_mol_of_atoms": 1.22, "density_g_per_cm3": 5.58, "volume_Å3_per_atom": 21.55, "magnetic_order": "none", "dimensions_of_bonding": 3, "is_polar": false, "nearest_neighbours_Å": {"Cu–Ga": 2.46, "Sr–Cu": 3.26}, "neighbours": {"Sr1": "4 Cu at 3.34 Å and 8 Ga at 3.35 Å", "Sr2": "8 Cu (2 at 3.26, 2 at 3.32 and 4 at 3.33 Å) and 6 Ga (2 at 3.28 and 4 at 3.36 Å)", "Cu1": "4 Ga (2 at 2.46 and 2 at 2.48 Å), 4 Cu at 3.09 Å and 4 Sr (2 at 3.26 and 2 at 3.32 Å)", "Cu2": "3 Ga (2 at 2.49 and 1 at 2.54 Å) and 6 Sr (4 at 3.33 and 2 at 3.34 Å)", "Ga1": "2 Cu at 2.49 Å, 1 Ga at 2.60 Å and 6 Sr (2 at 3.28 and 4 at 3.35 Å)", "Ga2": "5 Cu (2 at 2.46, 2 at 2.48 and 1 at 2.54 Å) and 4 Sr at 3.36 Å"}, "lowest_mixture_of_other_formulas": [{"formula": "SrCu2Ga", "space_group": "R-3m", "share_of_atoms": 0.727, "formation_energy_eV_per_atom": -0.279, "structure_is_from": "the Materials Project"}, {"formula": "SrGa2", "space_group": "P6/mmm", "share_of_atoms": 0.273, "formation_energy_eV_per_atom": -0.602, "structure_is_from": "the Materials Project"}], "energy_above_that_mixture_meV_per_atom": 55}, "notes_on_the_results": {"notes": ["The crystal's relaxation began in space group C2/m with 11 atoms in the primitive cell, and ended within 0.03 Å of the higher symmetry of space group Immm.", "No lower state came from starting with parallel spins."]}, "run_times": {"relaxation_and_ground_state": ["The learned potential PET-MAD, first guess at the structure, which DFT may not use (11 atoms): 11 s on 4 vCPUs (Intel Xeon).", "r²SCAN single point, 2 runs (11 atoms): 12 s (128 k-points, light settings) and 22 s (40 k-points, spin-polarised) on 4 vCPUs (AMD EPYC).", "r²SCAN single point, 2 runs (11 atoms, 128 k-points, spin-polarised, light settings): 9 s each on 16 vCPUs (AMD EPYC).", "r²SCAN relaxation, 2 runs (11 atoms, 7 steps): 22 s (168 k-points) and 30 s (400 k-points) on 16 vCPUs (AMD EPYC).", "r²SCAN single point with band energies (11 atoms, 200 k-points, bands at 258 k-points): 31 s on 16 vCPUs (AMD EPYC).", "Together these used 30 vCPU-minutes."]}}